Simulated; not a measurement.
{"formula": "BaSnSi2O6", "space_group": "Cmcm", "property": "electronic permittivity and Born charges", "method": {"name": "HSE06 perturbation theory, with the ions held, on the structure from r²SCAN", "program": "dft", "known_error": "In our tests of HSE06 on 19 crystals without moments, the electronic permittivity was typically 2% from the measured one, and at worst 35% too low."}, "notes": ["Those differ slightly, which adds to the error of any difference between the runs, and can by itself fail a check.", "The indices and the reflectance, at normal incidence, hold well below the gap and above the vibrations, and the polarisability is by Clausius and Mossotti's relation. A single permittivity is a mean over directions, and the single index and the reflectance follow from the mean electronic permittivity. The principal indices are listed lowest first, and the birefringence is their spread.", "Tensors have x along a and y in the plane of a and b, and a Born tensor is that of the atom at its site's listed position, with a row for each direction of the field. An element's sites are numbered in the structure's order.", "The structure's stability wasn't tested in HSE06.", "The values leave out spin–orbit coupling.", "The remaining notes are on the crystal's structure and ground state.", "The gap in r²SCAN is typically 20 to 30% too narrow, by our tests."], "caution": "Some of these results are doubtful; see the notes after them.", "values": {"electronic_permittivity": 3.19, "refractive_index": 1.79, "principal_refractive_indices": [1.746, 1.804, 1.808], "birefringence": 0.062, "reflectance_below_the_gap": 0.08, "electronic_polarisability_Å3_per_formula_unit": 15.2, "electronic_permittivity_tensor": [[3.25, 0, 0], [0, 3.05, 0], [0, 0, 3.27]], "born_charges_e": [{"site": "Ba", "mean": 2.79, "tensor": [[2.46, 0, 0], [0, 3.07, 0], [0, 0, 2.83]]}, {"site": "Sn", "mean": 2.76, "tensor": [[3.36, 0, 0], [0, 1.87, 0], [0, 0, 3.05]]}, {"site": "Si", "mean": 3.33, "tensor": [[3.58, 0, 0], [0, 2.94, -0.13], [0, -0.34, 3.48]]}, {"site": "O1", "mean": -1.89, "tensor": [[-1.5, 0, 0], [0, -2.9, -0.02], [0, 0.12, -1.27]]}, {"site": "O2", "mean": -2.06, "tensor": [[-1.58, 0, 0], [0, -1.17, 0], [0, 0, -3.44]]}, {"site": "O3", "mean": -2.07, "tensor": [[-2.48, 0.25, -0.54], [0.13, -1.69, 0.19], [-0.6, 0.25, -2.04]]}]}, "structure": {"cell": {"a": 5.435, "b": 15.449, "c": 7.205}, "sites": [["Ba", "4c", 0, 0.2851, 0.25], ["Sn", "4c", 0, 0.5792, 0.25], ["Si", "8f", 0, 0.104, 0.5268], ["O", "4a", 0, 0, 0], ["O", "4c", 0, 0.8727, 0.25], ["O", "16h", 0.2463, 0.147, 0.057]], "relaxed_in": "r²SCAN", "starting_structure": "a guess, made by putting other elements into another crystal's structure, and relaxing or resizing it with learned potentials"}, "ground_state": {"method": "r²SCAN", "program": "dft", "energy_above_hull_meV_per_atom": 1, "magnetic_order": "none"}, "notes_on_the_results": {"notes": ["The field's k-mesh was a little too coarse. So HSE06's response is corrected by two thirds of the change that r²SCAN shows from that mesh to a converged one, since HSE06's electronic permittivity changed by about that share in our tests. Uncorrected, the mean electronic permittivity is 3.18."]}, "run_times": {"this_property": ["HSE06 single point (20 atoms, 10 k-points): 12 s on 16 vCPUs (AMD EPYC).", "HSE06 DFPT permittivity and Born charges with their ground state (20 atoms, 10 k-points): 6.8 min on 16 vCPUs (AMD EPYC).", "r²SCAN DFPT permittivity and Born charges with their ground state (20 atoms, 10 k-points): 91 s on 4 vCPUs (AMD EPYC).", "r²SCAN DFPT permittivity and Born charges with their ground state (20 atoms, 36 k-points, further k-points of its own for the field's response): 14 s on 16 vCPUs (AMD EPYC).", "Together these used 2.0 vCPU-hours."]}}